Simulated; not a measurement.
{"formula": "FeSn(PO4)2", "space_group": "P2_1/m", "property": "band gap", "method": {"name": "HSE06, without phonons or spin–orbit coupling, but for the values that name the coupling", "program": "dft", "known_error": "In our tests on 44 magnetic insulators of 3d metals, HSE06 missed the measured gap, mostly an edge of absorption, by 0.7 eV on average, and was usually too wide."}, "notes": ["Whether the gap is direct is judged in the zone of the magnetic cell, which is twice as large as the crystal's primitive cell and folds its bands.", "That is with the moments along c, and is only an estimate, since a magnet's band edges may be other states in the two methods.", "The remaining notes are on the crystal's structure and ground state.", "r²SCAN+U can choose the wrong magnetic order, or give one to a crystal that really has none."], "values": {"band_gap_eV": 2.25, "gap_type": "direct", "least_direct_gap_eV": 2.25, "band_gap_with_spin_orbit_eV": 2.25, "sizes_of_the_largest_moments_within_atomic_spheres_μB": {"Fe": 3.4}}, "structure": {"cell": {"a": 4.945, "b": 5.937, "c": 9.886, "beta": 91.1}, "sites": [["Fe", "2e", 0.0696, 0.25, 0.2262], ["Sn", "2e", 0.4319, 0.25, 0.7233], ["P", "2e", 0.6102, 0.25, 0.4117], ["P", "2e", 0.865, 0.25, 0.9091], ["O", "2e", 0.1643, 0.25, 0.8717], ["O", "2e", 0.3093, 0.25, 0.3898], ["O", "2e", 0.6823, 0.25, 0.5637], ["O", "2e", 0.8418, 0.25, 0.0598], ["O", "4f", 0.2911, 0.5503, 0.1618], ["O", "4f", 0.2476, 0.5443, 0.6567]], "relaxed_in": "r²SCAN+U (U = 2.5 eV on Fe)", "starting_structure": "a calculated one from the Materials Project"}, "ground_state": {"method": "r²SCAN+U", "program": "dft", "energy_above_hull_meV_per_atom": 29, "band_gap_eV": 1.69, "band_gap_with_spin_orbit_eV": 1.7, "magnetic_order": "antiferromagnetic"}, "notes_on_the_results": {"notes": ["Spin–orbit coupling doesn't change the gap in r²SCAN+U on this structure, and so is taken not to change HSE06's."]}, "run_times": {"this_property": ["HSE06 single point with band energies (48 atoms, 18 k-points, bands at 6 k-points, spin-polarised): 77 s on 32 vCPUs (AMD EPYC)."]}}